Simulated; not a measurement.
{"formula": "ScZr6Zn", "space_group": "Amm2", "property": "Bader charges", "method": {"name": "r²SCAN, with Bader's analysis of the density", "program": "our DFT code", "known_error": "In our tests on over 100 crystals, our DFT code's and VASP's mean charges of an element differed by 0.01 e in the median, and by about 0.3 e at most, in perchlorates, where our DFT code's match a calculation with all the electrons."}, "notes": ["Sites are numbered by element in the order of the structure's list, and are given only where an element's atoms differ by 0.05 e or more.", "A Bader charge is not an oxidation state: in a salt it's usually smaller, and in an alloy it also counts how the atoms share the space.", "Our own script averages the atoms' charges, and gives any maximum of the density on a bond between two like atoms of a non-metal or metalloid to those atoms.", "Electrons between the atoms, as in an electride, count as an atom's unless the density has a maximum there."], "values": {"mean_charges_e": {"Sc": 1.28, "Zr": -0.01, "Zn": -1.23}, "charges_of_unlike_sites_e": {"Zr1": -0.68, "Zr2": 0.28, "Zr3": 0.21, "Zr4": -0.03}, "mean_basin_volumes_Å3": {"Sc": 13.3, "Zr": 23.6, "Zn": 24.0}}, "structure": {"cell": {"a": 4.834, "b": 7.408, "c": 9.982}, "sites": [["Sc", "2a", 0, 0, 0], ["Zr", "2a", 0, 0, 0.4207], ["Zr", "2b", 0.5, 0, 0.2223], ["Zr", "4d", 0, 0.2012, 0.7107], ["Zr", "4e", 0.5, 0.2114, 0.5005], ["Zn", "2b", 0.5, 0, 0.7876]], "relaxed_in": "r²SCAN", "starting_structure": "a calculated one from the Alexandria database"}, "ground_state": {"method": "r²SCAN", "program": "our DFT code", "energy_above_hull_meV_per_atom": 121, "magnetic_order": "none"}, "run_times": {"this_property": ["Our DFT code, r²SCAN single point with Bader charges (8 atoms, 490 k-points): 64 s on 4 vCPUs (Intel Xeon)."]}}